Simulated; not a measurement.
{"formula": "K2SrAsS4", "space_group": "P1", "property": "band gap", "method": {"name": "HSE06, without phonons or spin–orbit coupling, but for the values that name the coupling", "program": "dft", "known_error": "In our tests on 150 semiconductors to which it gave 1 to 4 eV, HSE06 missed the measured gap by 0.3 eV on average, and was up to about 1 eV too narrow in ionic ones."}, "notes": ["HSE06's band edges were sought on its k-mesh, at points where the ground state's bands lie at or near their edges, and where its own levels pointed to a narrower gap. So a place that symmetry doesn't fix is usually taken from those bands, and is only rough.", "Coordinates of k are in the reciprocal axes of the conventional cell."], "values": {"band_gap_eV": 2.64, "gap_type": "indirect", "valence_top_at": "near k = (0.35, 0.04, −0.13)", "conduction_bottom_at": "near k = (0.15, 0.24, −0.3)", "least_direct_gap_eV": 2.68, "least_direct_gap_at": "near k = (0.33, 0.1, −0.17)", "band_gap_with_spin_orbit_eV": 2.63}, "structure": {"cell": {"a": 7.612, "b": 8.163, "c": 8.206, "alpha": 66.73, "beta": 75.2, "gamma": 78.68}, "sites": [["K", "1a", 0, 0, 0], ["K", "1a", 0.0045, 0.9433, 0.4921], ["K", "1a", 0.0486, 0.4836, 0.112], ["K", "1a", 0.5125, 0.9298, 0.4786], ["Sr", "1a", 0.553, 0.4146, 0.4417], ["Sr", "1a", 0.5738, 0.3945, 0.9225], ["As", "1a", 0.0651, 0.3877, 0.683], ["As", "1a", 0.5111, 0.922, 0.9941], ["S", "1a", 0.2129, 0.2773, 0.4688], ["S", "1a", 0.2567, 0.5722, 0.6788], ["S", "1a", 0.3167, 0.0921, 0.1192], ["S", "1a", 0.3724, 0.7626, 0.9169], ["S", "1a", 0.6841, 0.0996, 0.7572], ["S", "1a", 0.6891, 0.7548, 0.1777], ["S", "1a", 0.7611, 0.2308, 0.2142], ["S", "1a", 0.8308, 0.576, 0.5643]], "relaxed_in": "r²SCAN+rVV10", "starting_structure": "a calculated one from the Alexandria database"}, "ground_state": {"method": "r²SCAN+rVV10", "program": "dft", "energy_above_hull_meV_per_atom": 73, "band_gap_eV": 1.96, "magnetic_order": "none"}, "notes_on_the_results": {"notes": ["The gap with spin–orbit coupling is HSE06's, less the 0.01 eV that the coupling takes from the gap in r²SCAN on this structure."]}, "run_times": {"this_property": ["HSE06 single point with band energies (16 atoms, 3×3×3 k-mesh, bands at 13 k-points): 36 s on 32 vCPUs (Intel Xeon).", "r²SCAN single point (16 atoms, 3×3×3 k-mesh): 32 s on 4 vCPUs (Intel Xeon).", "r²SCAN single point (16 atoms, 100 k-points): 37 s on 16 vCPUs (Intel Xeon).", "r²SCAN single point with band energies, 3 runs (16 atoms, 3×3×3 k-mesh): from 24 s (bands at 90 k-points) to 31 s (bands at 100 k-points) on 16 vCPUs (Intel Xeon), summing to 86 s.", "r²SCAN+SOC single point with band energies (16 atoms, 3×3×3 k-mesh, with a search for the band edges over many further k-points): 3.1 min on 16 vCPUs (Intel Xeon).", "Together these used 1.7 vCPU-hours.", "Of these, the runs added for a study of the band edges with spin–orbit coupling (methods run: r²SCAN, r²SCAN+SOC) used 85 vCPU-minutes.", "A calculation may also rest on runs that weren't added for it."]}}